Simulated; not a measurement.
{"material": "Zr₅Si₃ on CdTe(001)", "family": "semiconductors under one contact", "design": {"semiconductor": "CdTe", "face": "(001)", "contact": "Zr5Si3"}, "name": "Zr₅Si₃ on CdTe(001)", "semiconductor": "CdTe", "semiconductor_face": "(001)", "contact": "Zr5Si3", "contact_structure": "Mn₅Si₃ type", "contact_space_group": "P6_3/mcm", "spin": "none, so any magnetic order is left out", "terminating_element": null, "segregated_element": null, "method": "Periodic cells of alternating semiconductor and contact, each with two interfaces and its own orientation of the contact, which takes the strain. The learned potential PET-MAD chose each cell's endings and arrangement. Our DFT code then relaxed all but the semiconductor's middle in r²SCAN (PAW, 480 eV). A barrier joins r²SCAN's Fermi level to the bulk's HSE06 band edges through the electrostatic potential in that middle, with spin–orbit coupling in the valence edge. It and the interface energy are means of the cell's two interfaces. The interface energy is against the bulk semiconductor and the strained contact, whose strain energy is the learned potential's, at the chemical potentials given, which are in the middle of any range that is left free, and against the pure element for any added atoms. That with no reservoir has each cell at the potentials that favour it least, of those that the two crystals allow. A relaxation has settled once its forces are under 0.12 eV/Å and the next step promises under 0.03 eV, or once they are under 0.35 eV/Å and two steps have gained under 0.03 eV.", "check_against_measurements": {"summary": "The calculated electron barriers were compared with 84 published values, for cleanly laid metals and a few silicides on 16 semiconductors, and their difference between two semiconductors under one contact was 0.42 eV off (root mean square), or 0.38 eV without two partly finished cases. Diamond, SiC, GaN and ZnO were then set aside, as their barriers had been 0.6 to 1.2 eV off in separate checks of changing the contact, and on the other eleven it was 0.30 eV off, against 0.58 eV for predicting none, with barriers that were 0.16 eV too low on average, and nearly 0.4 eV on ZnS, ZnTe and CdTe. The difference between two contacts on one III–V crystal was worse than predicting none, and so was that between two nitrides or other such compounds on Si or Ge. On Ge, counting a later comparison, six of the seven contacts that were calculated under 0.35 eV measure 0.49 to 0.60. The ordered alloys, InAs, GaSb, AlSb, AlP, BP, BAs, BeTe, CdSe, the polar faces of CdS, compound contacts on any of these but Si and Ge, hole barriers, interface energies and the effect of changing the face are unchecked.", "properties": {"electron barrier": {"bar": "missed, with an error in a change of 0.42 eV, against a bar of 0.40 and 1.50 for predicting no change, once two partly finished cases are counted", "least_change_taken_as_resolved": "0.45 eV"}}, "failed": {"a barrier's change between two contacts on one III–V crystal": "an error in a change of 0.22 eV, against a bar of 0.40 and 0.17 for predicting no change", "a barrier's change between two nitrides or other such compounds on Si or Ge": "an error in a change of 0.36 eV, against a bar of 0.40 and 0.26 for predicting no change"}}, "notes": ["with one cell, the barrier is that of the arrangement found, and another search could give a different one", "every interface is clean and at 0 K; the search lets the outer 3 to 4 Å of each crystal mix, which for a reactive metal can take up most or all of the contact, as that may be only 11 Å thick", "the search is short and can miss the lowest arrangement, and the barriers have no image lowering or band bending", "the k-mesh is shifted to leave out the zone's centre, so states at a band's very edge aren't sampled; a negative barrier means that the Fermi level lies in the band, and its size is rough", "VASP supplied the band edges' small steps from the k-mesh to the true extrema, and the spin–orbit shift"], "caution": "Some of these results are doubtful; see the notes after them.", "electron_barrier_eV": 0.35, "hole_barrier_eV": 0.89, "hse06_band_gap_eV": 1.24, "interface_energy_J_per_m2": 0.32, "interface_energy_with_no_reservoir_J_per_m2": 1.09, "values_are": "means over the cells", "cells_without_a_result": 0, "barrier_standard_error_eV": 0.14, "barrier_standard_error_is": "from the 0.14 eV by which such a contact's cells usually scatter", "chemical_potentials_against_the_elements_eV": {"Cd": -0.57, "Te": -0.57, "Zr": -0.7, "Si": -1.17}, "cells": [{"contact_face": "(11-21)", "contact_strains_percent": [-4.3, -5.3], "area_angstrom2": 86.1, "formula": "Cd28Si24Te34Zr47", "electron_barrier_eV": 0.35, "hole_barrier_eV": 0.89, "interface_energy_J_per_m2": 0.32, "k_mesh": [4, 4, 1], "largest_force_eV_per_angstrom": 0.09, "relaxation_settled": true, "thickest_mixed_layer_angstrom": 0.0, "contact_atoms": 71, "contact_atoms_over_3.6_angstrom_from_the_semiconductors": 52, "structure_from_the_learned_potential": {"lattice_angstrom": [[9.278, 0.0, 0.0], [0.0, 9.278, 0.0], [-2.342, 0.014, 40.506]], "species": ["Si", "Si", "Si", "Zr", "Zr", "Si", "Si", "Si", "Zr", "Zr", "Zr", "Zr", "Zr", "Zr", "Zr", "Zr", "Te", "Te", "Te", "Te", "Te", "Cd", "Cd", "Cd", "Cd", "Te", "Te", "Te", "Te", "Cd", "Cd", "Cd", "Cd", "Te", "Te", "Te", "Te", "Cd", "Cd", "Cd", "Cd", "Te", "Te", "Te", "Te", "Cd", "Cd", "Cd", "Cd", "Te", "Te", "Te", "Te", "Cd", "Cd", "Cd", "Cd", "Te", "Te", "Te", "Te", "Cd", "Cd", "Cd", "Cd", "Te", "Te", "Te", "Te", "Cd", "Cd", "Cd", "Cd", "Te", "Te", "Te", "Te", "Te", "Zr", "Zr", "Zr", "Zr", "Zr", "Zr", "Zr", "Si", "Si", "Si", "Zr", "Zr", "Si", "Si", "Si", "Zr", "Zr", "Zr", "Zr", "Zr", "Zr", "Zr", "Zr", "Si", "Si", "Si", "Zr", "Zr", "Si", "Si", "Si", "Zr", "Zr", "Zr", "Zr", "Zr", "Zr", "Zr", "Zr", "Si", "Si", "Si", "Zr", "Zr", "Si", "Si", "Si", "Zr", "Zr", "Zr", "Zr", "Zr", "Zr", "Zr", "Zr"], "cartesian_positions_angstrom": [[6.807, 6.627, -15.598], [3.076, 1.055, -15.514], [2.921, 6.469, -15.237], [0.194, 6.773, -15.236], [3.232, 3.74, -15.223], [0.529, 4.08, -15.108], [5.986, 3.986, -15.04], [0.482, 0.258, -15.026], [7.847, 2.099, -15.121], [7.339, 8.587, -13.812], [5.054, 1.623, -13.738], [4.93, 6.025, -13.594], [2.466, 8.435, -13.496], [1.231, 2.207, -13.266], [7.91, 4.732, -13.257], [1.754, 5.313, -12.942], [9.18, 7.222, -12.187], [3.764, 3.594, -12.134], [7.63, 1.894, -12.171], [5.04, 8.478, -12.035], [1.939, 0.6, -10.937], [6.181, 5.442, -10.682], [0.207, 3.938, -10.511], [4.379, 0.059, -9.259], [0.09, 9.259, -8.932], [4.676, 6.748, -8.294], [9.209, 6.644, -8.232], [4.665, 2.612, -8.32], [9.212, 2.565, -8.01], [6.761, 2.327, -6.504], [6.928, 6.953, -6.543], [2.45, 2.347, -6.573], [2.282, 6.912, -6.59], [6.959, 4.639, -4.92], [6.959, 9.278, -4.92], [2.32, 4.639, -4.92], [2.32, 9.278, -4.92], [0.0, 0.0, -3.28], [0.0, 4.639, -3.28], [4.639, 0.0, -3.28], [4.639, 4.639, -3.28], [0.0, 2.32, -1.64], [0.0, 6.959, -1.64], [4.639, 2.32, -1.64], [4.639, 6.959, -1.64], [2.32, 6.959, 0.0], [2.32, 2.32, 0.0], [6.959, 6.959, 0.0], [6.959, 2.32, 0.0], [2.32, 9.278, 1.64], [2.32, 4.639, 1.64], [6.959, 9.278, 1.64], [6.959, 4.639, 1.64], [4.639, 4.639, 3.28], [4.639, 0.0, 3.28], [9.278, 4.639, 3.28], [9.278, 0.0, 3.28], [4.639, 6.959, 4.92], [4.639, 2.32, 4.92], [9.278, 6.959, 4.92], [9.278, 2.32, 4.92], [6.967, 2.371, 6.547], [6.958, 6.773, 6.57], [2.334, 2.234, 6.486], [2.333, 7.051, 6.608], [2.466, 4.579, 8.087], [2.055, 0.096, 8.261], [7.1, -0.03, 8.148], [6.607, 4.55, 8.328], [4.595, 0.458, 9.185], [9.184, 4.594, 9.23], [3.953, 4.929, 10.584], [8.465, 0.448, 10.636], [0.712, 6.784, 10.782], [5.426, 2.036, 11.638], [2.88, 8.755, 12.055], [0.866, 3.394, 12.019], [6.772, 6.752, 12.084], [2.36, 5.825, 13.068], [9.141, 8.277, 13.158], [7.829, 1.998, 13.372], [5.381, 4.457, 13.373], [2.996, 2.051, 13.477], [5.444, 8.888, 13.493], [2.565, 8.462, 14.921], [0.648, 1.032, 14.812], [4.386, 6.528, 14.812], [0.618, 6.507, 15.014], [0.764, 3.83, 14.984], [7.199, 6.663, 15.024], [7.315, 3.933, 15.139], [7.255, 0.104, 15.394], [3.481, 3.868, 15.385], [5.413, 2.029, 15.976], [2.445, 5.976, 16.884], [0.093, 8.341, 16.885], [8.539, 2.156, 16.815], [5.534, 5.15, 16.816], [4.833, 8.269, 16.849], [2.381, 1.458, 16.847], [8.601, 5.213, 17.457], [1.277, 3.618, 18.011], [7.004, 7.169, 18.008], [6.614, 3.228, 18.393], [3.956, 3.686, 18.498], [7.071, 0.568, 18.493], [4.4, 1.014, 18.586], [0.44, 0.739, 18.984], [4.119, 6.332, 18.987], [2.461, 8.355, 19.36], [8.63, 3.009, 20.146], [6.393, 5.241, 20.151], [5.577, 8.325, 20.157], [2.433, 2.191, 20.158], [1.618, 5.272, 20.159], [8.657, 7.512, 20.159], [5.549, 2.164, 20.964], [7.573, 0.508, 21.345], [3.886, 4.181, 21.351], [3.608, 0.22, 21.734], [0.937, 0.674, 21.831], [4.059, 6.827, 21.834], [1.399, 7.292, 21.895], [6.737, 6.909, 22.29], [1.014, 3.353, 22.287], [8.683, 5.3, 22.868], [5.642, 9.088, 23.452], [3.175, 2.236, 23.467], [2.435, 5.378, 23.499], [8.77, 8.337, 23.5], [7.948, 2.211, 23.459], [5.591, 4.542, 23.454], [2.544, 8.439, 24.326]]}, "structure_relaxed_in_r2scan": {"lattice_angstrom": [[9.278, 0.0, 0.0], [0.0, 9.278, 0.0], [-2.334, 0.041, 40.53]], "species": ["Si", "Si", "Si", "Zr", "Zr", "Si", "Si", "Si", "Zr", "Zr", "Zr", "Zr", "Zr", "Zr", "Zr", "Zr", "Te", "Te", "Te", "Te", "Te", "Cd", "Cd", "Cd", "Cd", "Te", "Te", "Te", "Te", "Cd", "Cd", "Cd", "Cd", "Te", "Te", "Te", "Te", "Cd", "Cd", "Cd", "Cd", "Te", "Te", "Te", "Te", "Cd", "Cd", "Cd", "Cd", "Te", "Te", "Te", "Te", "Cd", "Cd", "Cd", "Cd", "Te", "Te", "Te", "Te", "Cd", "Cd", "Cd", "Cd", "Te", "Te", "Te", "Te", "Cd", "Cd", "Cd", "Cd", "Te", "Te", "Te", "Te", "Te", "Zr", "Zr", "Zr", "Zr", "Zr", "Zr", "Zr", "Si", "Si", "Si", "Zr", "Zr", "Si", "Si", "Si", "Zr", "Zr", "Zr", "Zr", "Zr", "Zr", "Zr", "Zr", "Si", "Si", "Si", "Zr", "Zr", "Si", "Si", "Si", "Zr", "Zr", "Zr", "Zr", "Zr", "Zr", "Zr", "Zr", "Si", "Si", "Si", "Zr", "Zr", "Si", "Si", "Si", "Zr", "Zr", "Zr", "Zr", "Zr", "Zr", "Zr", "Zr"], "cartesian_positions_angstrom": [[6.783, 6.582, -15.588], [3.067, 1.013, -15.51], [2.919, 6.45, -15.249], [0.184, 6.761, -15.246], [3.248, 3.714, -15.24], [0.545, 4.067, -15.157], [6.009, 3.983, -15.061], [0.483, 0.252, -15.046], [7.88, 2.114, -15.104], [7.35, 8.568, -13.826], [5.059, 1.628, -13.739], [4.92, 6.008, -13.589], [2.465, 8.418, -13.485], [1.259, 2.19, -13.292], [7.933, 4.712, -13.286], [1.76, 5.304, -12.992], [9.18, 7.21, -12.183], [3.778, 3.584, -12.122], [7.625, 1.882, -12.157], [5.039, 8.463, -12.054], [1.934, 0.598, -10.924], [6.278, 5.403, -10.661], [0.2, 3.908, -10.598], [4.346, 0.077, -9.267], [0.062, 9.272, -8.938], [4.642, 6.765, -8.298], [9.2, 6.658, -8.218], [4.678, 2.631, -8.312], [9.207, 2.593, -8.024], [6.771, 2.325, -6.508], [6.895, 6.955, -6.56], [2.446, 2.344, -6.585], [2.276, 6.926, -6.592], [6.959, 4.639, -4.92], [6.959, 9.278, -4.92], [2.32, 4.639, -4.92], [2.32, 9.278, -4.92], [0.0, 0.0, -3.28], [0.0, 4.639, -3.28], [4.639, 0.0, -3.28], [4.639, 4.639, -3.28], [0.0, 2.32, -1.64], [0.0, 6.959, -1.64], [4.639, 2.32, -1.64], [4.639, 6.959, -1.64], [2.32, 6.959, 0.0], [2.32, 2.32, 0.0], [6.959, 6.959, 0.0], [6.959, 2.32, 0.0], [2.32, 9.278, 1.64], [2.32, 4.639, 1.64], [6.959, 9.278, 1.64], [6.959, 4.639, 1.64], [4.639, 4.639, 3.28], [4.639, 0.0, 3.28], [9.278, 4.639, 3.28], [9.278, 0.0, 3.28], [4.639, 6.959, 4.92], [4.639, 2.32, 4.92], [9.278, 6.959, 4.92], [9.278, 2.32, 4.92], [6.961, 2.353, 6.549], [6.957, 6.77, 6.562], [2.332, 2.23, 6.491], [2.332, 7.051, 6.596], [2.482, 4.583, 8.082], [2.052, 0.083, 8.25], [7.118, -0.049, 8.132], [6.61, 4.548, 8.306], [4.604, 0.408, 9.164], [9.195, 4.632, 9.179], [3.96, 4.925, 10.61], [8.45, 0.474, 10.655], [0.668, 6.802, 10.817], [5.437, 2.061, 11.573], [2.914, 8.749, 12.047], [0.857, 3.387, 12.053], [6.732, 6.742, 12.118], [2.35, 5.807, 13.093], [9.091, 8.28, 13.191], [7.8, 1.984, 13.36], [5.354, 4.412, 13.372], [3.012, 2.06, 13.464], [5.466, 8.924, 13.479], [2.534, 8.432, 14.905], [0.635, 1.005, 14.832], [4.356, 6.507, 14.829], [0.578, 6.476, 15.052], [0.782, 3.816, 15.006], [7.18, 6.68, 15.052], [7.325, 3.944, 15.129], [7.258, 0.128, 15.409], [3.498, 3.864, 15.403], [5.424, 2.04, 16.009], [2.43, 5.964, 16.904], [0.077, 8.332, 16.905], [8.536, 2.179, 16.818], [5.552, 5.144, 16.815], [4.839, 8.28, 16.843], [2.392, 1.462, 16.848], [8.621, 5.233, 17.432], [1.267, 3.608, 18.048], [6.993, 7.157, 18.043], [6.618, 3.233, 18.433], [3.958, 3.685, 18.497], [7.072, 0.572, 18.489], [4.405, 1.016, 18.56], [0.447, 0.75, 18.986], [4.132, 6.34, 18.983], [2.462, 8.356, 19.357], [8.636, 3.01, 20.172], [6.392, 5.254, 20.17], [5.559, 8.348, 20.173], [2.456, 2.17, 20.174], [1.628, 5.266, 20.173], [8.654, 7.52, 20.167], [5.547, 2.159, 20.985], [7.57, 0.504, 21.367], [3.884, 4.174, 21.37], [3.6, 0.21, 21.779], [0.933, 0.679, 21.861], [4.067, 6.818, 21.858], [1.409, 7.302, 21.88], [6.757, 6.931, 22.285], [1.038, 3.368, 22.286], [8.684, 5.3, 22.896], [5.62, 9.08, 23.497], [3.174, 2.215, 23.51], [2.427, 5.394, 23.515], [8.787, 8.329, 23.524], [7.963, 2.218, 23.482], [5.611, 4.548, 23.463], [2.529, 8.419, 24.338]]}}], "notes_on_the_results": {"notes": ["in cell 1 the two interfaces together are rich in the semiconductor's anions, as the search could choose among a face's endings and add atoms; a real contact with fewer to draw on could have another barrier", "the search could add or remove atoms at the chemical potentials given, as if from a reservoir, and the interface energy includes what that gained; had the two crystals been their only source, with pure elements left over, the same cells would give 1.09 J/m², or less if those elements reacted in turn", "the calculated gap is 0.2 to 0.4 eV narrower than the measured one"]}, "run_times": ["structure search with the learned potential PET-MAD (133 atoms): 784 s on 16 vCPUs (AMD EPYC).", "r²SCAN relaxation in our DFT code (133 atoms): 153 s on 16 vCPUs (AMD EPYC).", "r²SCAN single point in our DFT code (133 atoms): 691 s on 60 vCPUs (Intel Xeon)."]}